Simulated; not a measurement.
{"material": "amorphous SiO₂/largely crystalline HfO₂ with an oxide layer of 75% P and 25% Nb", "family": "dipole layers between amorphous silica and largely crystalline hafnia", "design": {"dopant": "Nb", "codopant": "P", "share": 75}, "added_cations_1e14_per_cm2": {"Nb": 1.81, "P": 5.44}, "method": "Learned potentials made this structure. NEP89 quenched the two films, and PET-MAD relaxed them, and then, with every mass set to 25 u, melted the middle of the stack at 5000 K, held it at 3200 K for 4.5 ps, cooled it to 1400 K in 9 ps and then to 100 K, and relaxed it. r²SCAN at 500 eV (PAW, Γ point, dipole correction) then relaxed it for up to 12 steps, towards 0.12 eV/Å. Atoms tagged 0 stayed where the potentials put them, and those tagged 2 moved as one body. The undoped stacks' and crystalline oxides' values were calculated beforehand in the DFT code, with the same PAW files. A threshold shift is the vacuum step of a blank, which is the same stack with a layer of HfO₂, less this stack's. Each film's order is measured by the strongest Bragg peak of its outermost 12 cations, which is 1 in a perfect crystal. With only that many atoms, even a glass has a sizeable peak by chance. They are mostly atoms that are held during the melt, so either film can be less ordered nearer the layer. A cell counts only if a chain of bonds to oxygen joins the silica to the hafnia. By our own rule, a bond is within 1.25 times the sum of two covalent radii, or 3.1 Å for Ag, Cd, Hg, Tl, Pb, Bi and Po. This test wasn't applied to the blank's cells, or to those of the check against measurements. In trials with P alone, no chain of bonds joined the silica to the hafnia in 3 of 16 cells. The shift of such a cell is that of two separate faces with the oxide between them, and not of a bonded gate stack.", "check_against_measurements": "This method missed its check: for six elements, differences between mean shifts were 0.32 V off, where 0.25 was allowed and predicting no change gives 0.44. That supports a large change's direction, and not its size. The other quantities are unchecked. No measured shift was compared for Nb. No measured shift was compared for P.", "limits": "There is no silicon channel, gate metal or fixed charge, and the layer was put at the interface by hand. The potentials have no explicit long-range electrostatics. PET-MAD's energies favour large dipoles more than r²SCAN's do, so it probably exaggerates differences between layers. The slab's free faces can set its gap. The melt's height is fixed by an assumed volume for each oxide, which the added thickness mostly repeats.", "zero_of_the_shifts": "The blank only adds HfO₂ to HfO₂, which should shift nothing, yet its vacuum step lies 0.26 ± 0.05 V from that of the stack with no layer, for an unknown cause. So the zero of these shifts is unsure by about that much, and those from the blank were mostly more negative than the measured ones.", "threshold_shift_of_all_cells_V": {"mean": -0.595, "standard_error": 0.086, "cells": 114, "mean_from_the_stack_with_no_layer": -0.318}, "r2SCAN": {"vacuum_step_hafnia_less_silica_eV": -0.341, "slab_gap_eV": 3.152, "highest_filled_state_shares": {"O": 0.94, "Si": 0.0, "Hf": 0.05, "P": 0.01, "Nb": 0.0}, "lowest_empty_state_shares": {"O": 0.31, "Si": 0.02, "Hf": 0.0, "P": 0.0, "Nb": 0.66}, "threshold_shift_V": -1.284, "largest_force_left_eV_per_angstrom": 0.097, "dopants": {"Nb": {"effective_coordination_number": 4.38, "oxygen_bond_angstrom": 1.902, "share_of_its_oxygens_on_Si": 0.5, "share_of_its_oxygens_on_Hf": 0.4}, "P": {"effective_coordination_number": 3.93, "oxygen_bond_angstrom": 1.538, "share_of_its_oxygens_on_Si": 0.25, "share_of_its_oxygens_on_Hf": 0.67}}, "strongest_Bragg_peak_of_the_outermost": {"Hf": 1.0, "Si": 0.56}, "fewest_bonds_to_cut_to_part_the_films": 7, "Si_O_Si_bridges": 41, "oxygens_on_one_Si": 13, "O_O_bonds": 0}, "structure_from_the_learned_potentials": {"cell_angstrom": [10.5, 10.5, 30.0], "elements": "O Si O O O O O O O O O O O Si Si Si O O Si Si O O O O Si Si O Si Si O Si O Si O O O O Si O Si Si O O O Si O O O O O Si O O O O O O O Si O Si O Si O O Si Si Si Si O O O O Hf O O O Hf O O O Hf O O Hf O O Hf Hf O O Hf O O O O Hf O O O O Hf Hf O Hf O Hf Hf O Hf O O O Hf O O Hf O O Hf O O O Hf Hf O Hf O O O O Hf Hf O O Hf O O O O O Hf O O O O O O P P O O O Nb P O O O O P O O O O O O Nb O P P O O", "tags": "1001100011101111001100100000111001101100011111010110100111100001110011001211212221112211222111111221212222212112122211212211211122122112211122211111111111111111111111111111", "positions_angstrom": [[4.062, 6.622, 13.77], [8.002, 7.991, 6.011], [7.133, 3.147, 7.382], [8.059, 6.489, 9.414], [1.036, 6.877, 10.446], [8.863, 3.274, 5.474], [6.727, 7.056, 5.624], [1.797, 2.548, 8.461], [0.378, 9.399, 11.455], [4.381, 3.375, 9.901], [2.119, 8.002, 12.624], [3.029, 1.208, 6.547], [10.141, 7.085, 12.656], [6.935, 0.555, 14.439], [9.573, 2.386, 11.608], [0.246, 6.232, 13.927], [7.755, 9.486, 5.35], [6.931, 1.698, 5.125], [2.861, 6.438, 12.681], [4.867, 10.388, 12.124], [6.109, 5.636, 7.757], [7.339, 0.576, 7.486], [0.122, 2.81, 10.437], [2.779, 5.827, 8.363], [5.842, 5.8, 6.17], [6.678, 1.872, 8.252], [9.803, 2.257, 7.93], [6.895, 0.259, 5.927], [4.509, 8.772, 9.408], [0.374, 0.4, 9.342], [0.663, 7.856, 11.684], [10.271, 7.116, 8.142], [10.006, 3.238, 6.612], [3.539, 10.126, 13.006], [5.913, 3.134, 11.936], [5.298, 10.439, 5.929], [2.983, 6.067, 16.071], [7.02, 4.343, 11.86], [10.113, 4.796, 7.057], [2.876, 5.554, 6.763], [8.895, 7.682, 8.801], [6.642, 2.042, 9.881], [6.418, 5.245, 10.613], [4.99, 9.394, 10.847], [9.902, 10.18, 10.418], [3.207, 8.127, 18.03], [8.03, 8.326, 7.596], [3.287, 6.032, 11.179], [1.516, 6.285, 6.178], [6.114, 10.372, 13.178], [2.375, 9.39, 13.834], [4.183, 9.732, 8.095], [8.536, 0.275, 14.265], [0.881, 2.665, 5.962], [4.234, 6.1, 6.04], [9.069, 8.923, 9.831], [0.456, 7.241, 15.138], [3.049, 8.12, 9.616], [2.541, 6.609, 9.788], [3.01, 3.944, 6.57], [10.464, 6.344, 6.718], [6.355, 4.455, 5.355], [4.367, 0.51, 7.133], [6.939, 4.94, 13.339], [9.045, 0.86, 11.145], [6.469, 6.179, 9.263], [2.219, 2.569, 6.881], [7.271, 3.165, 5.769], [0.421, 2.007, 9.074], [5.57, 7.543, 9.278], [9.401, 7.14, 5.712], [5.075, 1.674, 8.035], [7.286, 7.142, 21.221], [9.147, 10.056, 24.447], [0.846, 9.43, 17.271], [0.795, 9.687, 19.896], [5.646, 8.593, 23.053], [9.259, 6.287, 20.617], [2.147, 0.816, 22.867], [2.148, 3.341, 23.055], [7.397, 0.85, 24.822], [6.794, 8.589, 19.586], [6.639, 0.074, 18.568], [2.28, 3.511, 19.723], [7.396, 7.474, 23.343], [3.895, 6.1, 24.814], [8.803, 8.213, 19.619], [0.179, 0.664, 18.321], [2.147, 10.058, 24.448], [3.898, 8.908, 24.874], [9.145, 0.81, 22.864], [5.78, 0.881, 20.645], [7.809, 4.617, 20.881], [7.312, 2.116, 21.171], [2.18, 1.07, 19.206], [9.264, 5.032, 18.977], [6.384, 3.948, 15.026], [3.897, 0.85, 24.818], [2.147, 8.591, 23.056], [5.5, 7.017, 19.406], [5.648, 6.067, 22.862], [2.55, 5.466, 20.855], [3.897, 2.225, 23.348], [9.147, 3.336, 23.058], [5.647, 4.809, 24.444], [7.394, 3.66, 24.873], [3.895, 7.476, 23.345], [8.741, 2.966, 19.878], [7.396, 8.908, 24.87], [4.311, 6.349, 17.93], [4.28, 4.696, 21.218], [0.398, 3.657, 24.873], [10.404, 2.716, 18.603], [5.648, 10.059, 24.447], [9.148, 8.587, 23.055], [0.394, 6.098, 24.823], [9.509, 9.591, 20.924], [7.284, 9.904, 21.008], [9.15, 6.06, 22.862], [2.788, 9.038, 19.807], [2.141, 6.064, 22.864], [3.897, 3.659, 24.873], [0.076, 7.699, 21.335], [0.669, 4.648, 18.5], [0.396, 7.471, 23.348], [9.19, 2.77, 15.17], [6.026, 5.492, 20.806], [9.759, 4.997, 14.234], [0.397, 8.907, 24.875], [7.396, 6.101, 24.814], [8.791, 0.082, 17.199], [2.146, 4.808, 24.446], [7.396, 2.223, 23.348], [4.612, 9.754, 20.163], [3.163, 7.444, 20.914], [0.397, 2.222, 23.347], [5.647, 3.342, 23.053], [9.295, 0.817, 19.808], [0.752, 6.688, 17.826], [0.556, 5.191, 20.582], [5.649, 0.816, 22.866], [9.147, 4.808, 24.447], [0.395, 0.848, 24.819], [1.028, 10.263, 13.928], [7.178, 8.554, 17.486], [8.443, 3.556, 11.622], [8.028, 4.718, 16.009], [6.587, 10.455, 15.951], [9.408, 4.221, 15.57], [2.23, 2.112, 20.369], [7.46, 2.947, 18.399], [2.783, 5.581, 18.787], [4.602, 1.275, 11.306], [10.235, 1.087, 14.608], [7.365, 10.069, 17.279], [6.57, 2.11, 14.443], [1.663, 5.589, 13.342], [0.533, 1.278, 16.214], [0.074, 4.45, 16.495], [5.277, 2.524, 10.664], [5.65, 4.69, 18.75], [0.902, 2.091, 21.174], [3.584, 1.871, 21.15], [5.373, 6.113, 15.994], [4.345, 4.345, 14.645], [5.217, 2.254, 19.178], [1.508, 7.882, 16.679], [10.398, 2.167, 12.984], [5.944, 3.226, 18.274], [4.144, 5.775, 15.112], [5.563, 3.186, 16.813], [2.762, 8.698, 15.19]]}, "structure_after_r2SCAN": {"cell_angstrom": [10.5, 10.5, 30.0], "elements": "O Si O O O O O O O O O O O Si Si Si O O Si Si O O O O Si Si O Si Si O Si O Si O O O O Si O Si Si O O O Si O O O O O Si O O O O O O O Si O Si O Si O O Si Si Si Si O O O O Hf O O O Hf O O O Hf O O Hf O O Hf Hf O O Hf O O O O Hf O O O O Hf Hf O Hf O Hf Hf O Hf O O O Hf O O Hf O O Hf O O O Hf Hf O Hf O O O O Hf Hf O O Hf O O O O O Hf O O O O O O P P O O O Nb P O O O O P O O O O O O Nb O P P O O", "tags": "1001100011101111001100100000111001101100011111010110100111100001110011001211212221112211222111111221212222212112122211212211211122122112211122211111111111111111111111111111", "positions_angstrom": [[4.066, 6.468, 13.629], [8.002, 7.991, 6.011], [7.133, 3.147, 7.382], [8.056, 6.495, 9.414], [1.03, 6.841, 10.388], [8.863, 3.274, 5.474], [6.727, 7.056, 5.624], [1.797, 2.548, 8.461], [0.402, 9.353, 11.391], [4.347, 3.339, 9.885], [2.115, 7.907, 12.552], [3.029, 1.208, 6.547], [10.105, 7.016, 12.55], [6.994, 0.451, 14.284], [9.59, 2.35, 11.582], [0.207, 6.097, 13.776], [7.755, 9.486, 5.35], [6.931, 1.698, 5.125], [2.84, 6.339, 12.58], [4.867, 10.344, 12.067], [6.109, 5.636, 7.757], [7.339, 0.576, 7.486], [0.119, 2.808, 10.411], [2.779, 5.827, 8.363], [5.842, 5.8, 6.17], [6.678, 1.872, 8.252], [9.803, 2.257, 7.93], [6.895, 0.259, 5.927], [4.501, 8.753, 9.38], [0.386, 0.388, 9.314], [0.653, 7.808, 11.63], [10.271, 7.116, 8.142], [10.006, 3.238, 6.612], [3.55, 10.037, 12.935], [5.893, 3.132, 11.905], [5.298, 10.439, 5.929], [2.983, 5.856, 15.883], [7.03, 4.313, 11.805], [10.113, 4.796, 7.057], [2.876, 5.554, 6.763], [8.895, 7.682, 8.801], [6.63, 2.029, 9.875], [6.421, 5.192, 10.552], [5.012, 9.385, 10.779], [9.917, 10.162, 10.392], [3.217, 7.914, 17.828], [8.03, 8.326, 7.596], [3.305, 5.987, 11.082], [1.516, 6.285, 6.178], [6.14, 10.272, 13.059], [2.403, 9.272, 13.76], [4.183, 9.732, 8.095], [8.577, 0.138, 14.09], [0.881, 2.665, 5.962], [4.234, 6.1, 6.04], [9.054, 8.926, 9.813], [0.453, 7.063, 15.006], [3.033, 8.126, 9.592], [2.535, 6.611, 9.756], [3.01, 3.944, 6.57], [10.464, 6.344, 6.718], [6.355, 4.455, 5.355], [4.367, 0.51, 7.133], [6.952, 4.941, 13.262], [9.052, 0.839, 11.1], [6.469, 6.174, 9.254], [2.219, 2.569, 6.881], [7.271, 3.165, 5.769], [0.425, 1.994, 9.066], [5.553, 7.521, 9.249], [9.401, 7.14, 5.712], [5.075, 1.674, 8.035], [7.326, 6.93, 20.942], [9.186, 9.846, 24.162], [0.865, 9.25, 17.068], [0.822, 9.509, 19.686], [5.686, 8.383, 22.769], [9.299, 6.082, 20.337], [2.186, 0.606, 22.582], [2.187, 3.131, 22.771], [7.436, 0.64, 24.538], [6.835, 8.373, 19.341], [6.714, -0.093, 18.364], [2.33, 3.285, 19.452], [7.435, 7.264, 23.059], [3.934, 5.891, 24.53], [8.836, 8.021, 19.362], [0.222, 0.473, 18.122], [2.186, 9.848, 24.164], [3.937, 8.699, 24.59], [9.184, 0.6, 22.579], [5.814, 0.66, 20.382], [7.834, 4.411, 20.616], [7.331, 1.911, 20.887], [2.243, 0.846, 18.945], [9.301, 4.824, 18.717], [6.396, 3.828, 14.872], [3.936, 0.64, 24.534], [2.186, 8.381, 22.772], [5.529, 6.815, 19.168], [5.687, 5.857, 22.577], [2.577, 5.228, 20.616], [3.936, 2.016, 23.063], [9.186, 3.126, 22.774], [5.686, 4.6, 24.159], [7.433, 3.45, 24.589], [3.934, 7.267, 23.061], [8.762, 2.772, 19.628], [7.435, 8.698, 24.586], [4.332, 6.146, 17.726], [4.31, 4.472, 20.96], [0.437, 3.447, 24.589], [10.434, 2.518, 18.366], [5.687, 9.849, 24.162], [9.188, 8.378, 22.771], [0.433, 5.888, 24.539], [9.528, 9.397, 20.687], [7.311, 9.684, 20.769], [9.189, 5.85, 22.578], [2.819, 8.828, 19.603], [2.18, 5.855, 22.58], [3.937, 3.45, 24.588], [0.13, 7.475, 21.05], [0.713, 4.43, 18.267], [0.436, 7.261, 23.064], [9.2, 2.618, 15.037], [6.052, 5.28, 20.554], [9.73, 4.844, 14.04], [0.437, 8.697, 24.59], [7.435, 5.891, 24.53], [8.837, -0.112, 16.953], [2.186, 4.599, 24.162], [7.435, 2.013, 23.064], [4.654, 9.525, 19.897], [3.226, 7.213, 20.663], [0.436, 2.012, 23.063], [5.686, 3.133, 22.768], [9.308, 0.614, 19.561], [0.768, 6.51, 17.698], [0.574, 4.933, 20.348], [5.689, 0.607, 22.582], [9.186, 4.598, 24.162], [0.434, 0.638, 24.534], [1.044, 10.115, 13.825], [7.185, 8.392, 17.233], [8.44, 3.497, 11.596], [8.044, 4.582, 15.862], [6.604, 10.349, 15.774], [9.409, 4.078, 15.393], [2.281, 1.889, 20.099], [7.47, 2.752, 18.144], [2.808, 5.367, 18.546], [4.59, 1.255, 11.296], [10.267, 0.954, 14.489], [7.403, 9.906, 17.066], [6.666, 2.014, 14.248], [1.626, 5.473, 13.173], [0.608, 1.158, 16.056], [0.111, 4.311, 16.267], [5.252, 2.503, 10.653], [5.66, 4.476, 18.516], [0.948, 1.862, 20.89], [3.627, 1.651, 20.882], [5.385, 5.885, 15.793], [4.33, 4.156, 14.422], [5.226, 2.027, 18.91], [1.521, 7.686, 16.533], [10.473, 2.088, 12.908], [5.952, 3.015, 18.037], [4.138, 5.567, 14.928], [5.549, 2.992, 16.578], [2.805, 8.519, 15.071]]}, "notes_on_the_results": {"note": "This is one small cell. Its step scatters from cell to cell by 0.6 to 1.2 V, depending on the layer, so only the mean of many is a prediction. A state's shares are as the DFT code divides it among the atoms, and another division would give other shares. In 30 of the 114 cells in the mean, cutting 3 bonds or fewer would part the two films. The other 84 have a mean shift of −0.62 ± 0.10 V."}, "run_times": ["melt and quench of 2 cells with the learned potential PET-MAD, 64 runs (172 atoms): 2,128 to 6,033 s each on 4 vCPUs (AMD EPYC, Intel Xeon).", "r²SCAN relaxation, 127 runs (172 atoms): 105 to 955 s each on 16 vCPUs (AMD EPYC, Intel Xeon).", "HSE06 single point, 3 runs (172 atoms): 422 to 523 s each on 16 vCPUs (AMD EPYC, Intel Xeon)."]}